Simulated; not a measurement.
{"formula": "CuAmSe2", "space_group": "P3m1", "property": "magnetic ground state among collinear orders", "method": {"name": "r²SCAN", "program": "dft", "known_error": "On compounds of Ce, Yb and the actinides in our tests, it told rightly whether a magnet has a net moment or is an antiferromagnet in 29 of 41, and gave moments to 30 of 43 that have no magnetic order."}, "notes": ["The moments are spins alone, and a site's is that within a sphere whose radius is about 0.4 of its atom's shortest bond.", "A label such as Se1 counts that element's sites, in the structure's order.", "The values with spin–orbit coupling rest on a further run, with no atom moved and the spins started along c. All the others leave it out.", "The polarisation is averaged over about 0.1 eV.", "Nearly all the compounds of Am from which the hull is built are copies of like elements' compounds, so a missing competing phase is likelier than usual.", "A partly filled 5f shell has several states in r²SCAN, and a calculation can end in one that is up to 0.1 eV per atom above the lowest, with another gap and another ranking of the magnetic orders. In our tests against measurement, r²SCAN bound trivalent americium too weakly, by about 0.8 eV for each Am atom, and tetravalent by 0.4. So it can make americium divalent where it really isn't.", "The moments on americium are the spins alone, without the orbital moment. In trivalent americium, the usual kind, the orbital moment cancels the spin, so americium may really have no moment.", "r²SCAN can give a metal moments that are too large, or that the real one lacks, and can choose the wrong order."], "caution": "Some of these results are doubtful; see the notes after them.", "structure": {"cell": {"a": 4.139, "c": 6.463}, "sites": [["Cu", "1a", 0, 0, 0], ["Am", "1b", "1/3", "2/3", 0.386], ["Se", "1a", 0, 0, 0.6297], ["Se", "1c", "2/3", "1/3", 0.1103]], "relaxed_in": "r²SCAN", "starting_structure": "a guess, made by putting other elements into another crystal's structure, with its cell estimated from like compounds, by learned potentials and a fit to DFT's volumes"}, "values": {"magnetic_order": "ferromagnetic", "kind_of_order_is_decided_in_this_method": true, "net_moment_μB_per_formula_unit": 6.0, "magnetisation_T": 0.73, "site_moments_μB": {"Cu": -0.11, "Am": 6.06, "Se1": -0.14, "Se2": -0.11}, "spin_polarisation_at_fermi_level_percent": 100, "whole_band_gap_of_the_insulating_spin_eV": 2.09, "with_spin_orbit": {"sizes_of_spin_moments_μB": {"Am": 5.82}, "net_spin_moment_μB_per_formula_unit": 5.86}, "without_it_on_the_same_k_points": {"sizes_of_spin_moments_μB": {"Am": 6.06}, "net_spin_moment_μB_per_formula_unit": 6.0}, "list_of_orders": [{"order": "parallel spins", "energy_meV_per_magnetic_atom": 0}, {"order": "spins opposed in none of the Am–Am pairs at 4.14 Å, all at 6.46 Å and none at 7.17 Å", "energy_meV_per_magnetic_atom": 10.7}, {"order": "spins opposed in 1/3 of the Am–Am pairs at 4.14 Å, none at 6.46 Å and 2/3 at 7.17 Å", "energy_meV_per_magnetic_atom": 53}, {"order": "spins opposed in 2/3 of the Am–Am pairs at 4.14 Å, none at 6.46 Å and 2/3 at 7.17 Å", "energy_meV_per_magnetic_atom": 100}]}, "ground_state": {"method": "r²SCAN", "program": "dft", "energy_above_hull_meV_per_atom": 50}, "notes_on_the_results": {"notes": ["By their coarse meshes of k-points, the list's energies can be several meV off.", "Another structure of this formula, one built by analogy with a form of CuNpSe₂, in space group P2_1/c, lies 39 meV per atom below the crystal.", "This is the lowest state found from 11 collinear starts. The list's distances and energies, per Am, are from rougher runs with fewer k-points, on the structure relaxed from parallel spins. With the full k-points, and relaxed only where that promised a gain, the best other state lies 9.8 meV per Am higher. The list leaves out further states, from +103 up.", "It is a half-metal, with its gap in the minority spin. r²SCAN puts the filled 5f levels of americium too high and the empty ones too low, which can close a gap, and then makes its magnetic order and spin polarisation unreliable."]}}